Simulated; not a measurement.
{"formula": "Hg4AsI5", "space_group": "Cmce", "property": "electric field gradients and quadrupole couplings", "method": {"name": "r²SCAN+rVV10", "program": "dft", "known_error": "These runs use's own PAW data, which differ from the ground state's."}, "notes": ["The gradients are for atoms at rest. Vzz is the tensor's principal value of largest size. A coupling is the size of eQVzz/h, for the isotope's tabulated quadrupole moment Q (Stone, IAEA, INDC(NDS)-0833, 2021). A site's number counts its element's sites in the structure's order.", "Spin–orbit coupling is left out, which can move the gradients at and beside Hg and I. In our tests it moved some heavy elements' by next to nothing, and Bi's in Bi₂Se₃ by over half.", "The remaining notes are on the crystal's structure and ground state.", "The gap of a halide in r²SCAN+rVV10 is typically 25 to 35% too narrow, by our tests.", "With spin–orbit coupling a gap in r²SCAN+rVV10 is usually too narrow, so it needn't be nearer the real one than the gap without."], "caution": "The crystal's structure or ground state is in some doubt; see the notes after the results.", "values": {"sites": {"Hg1": {"Vzz_1e21_V_per_m2": -54.9, "asymmetry": 0.08, "Vzz_axis": "along its bonds to As and I", "isotope": "201Hg", "quadrupole_coupling_size_MHz": 514, "highest_NQR_line_MHz": 257}, "Hg2": {"Vzz_1e21_V_per_m2": -53.8, "asymmetry": 0.08, "Vzz_axis": "along its bonds to As and I", "isotope": "201Hg", "quadrupole_coupling_size_MHz": 503, "highest_NQR_line_MHz": 252}, "Hg3": {"Vzz_1e21_V_per_m2": -55.7, "asymmetry": 0.09, "Vzz_axis": "along its bonds to As and I", "isotope": "201Hg", "quadrupole_coupling_size_MHz": 521, "highest_NQR_line_MHz": 261}, "As": {"Vzz_1e21_V_per_m2": -0.42, "asymmetry": 0.12, "isotope": "75As", "quadrupole_coupling_size_MHz": 3.17, "highest_NQR_line_MHz": 1.59}, "I1": {"Vzz_1e21_V_per_m2": -13.4, "asymmetry": 0.03, "isotope": "127I", "quadrupole_coupling_size_MHz": 223, "highest_NQR_line_MHz": 66.8}, "I2": {"Vzz_1e21_V_per_m2": 61.6, "asymmetry": 0.23, "isotope": "127I", "quadrupole_coupling_size_MHz": 1025, "highest_NQR_line_MHz": 304}, "I3": {"Vzz_1e21_V_per_m2": 62.5, "asymmetry": 0.25, "isotope": "127I", "quadrupole_coupling_size_MHz": 1040, "highest_NQR_line_MHz": 308}, "I4": {"Vzz_1e21_V_per_m2": 63.7, "asymmetry": 0.17, "isotope": "127I", "quadrupole_coupling_size_MHz": 1060, "highest_NQR_line_MHz": 316}}}, "structure": {"cell": {"a": 11.957, "b": 12.147, "c": 19.919}, "sites": [["Hg", "8f", 0, 0.0565, 0.1704], ["Hg", "8f", 0, 0.2324, 0.3285], ["Hg", "16g", 0.1647, 0.1045, 0.6724], ["As", "8f", 0, 0.105, 0.7507], ["I", "8e", 0.25, 0.1427, 0.25], ["I", "8f", 0, 0.0715, 0.4192], ["I", "8f", 0, 0.2168, 0.0795], ["I", "16g", 0.178, 0.111, 0.9217]], "relaxed_in": "r²SCAN+rVV10", "starting_structure": "a calculated one from the Materials Project"}, "ground_state": {"method": "r²SCAN+rVV10", "program": "dft", "energy_above_hull_meV_per_atom": 0, "magnetic_order": "none"}, "notes_on_the_results": {"notes": ["We haven't compared a gradient at Hg1, Hg2 and Hg3 with measurement, so the known error doesn't cover it.", "The remaining notes are on the crystal's structure and ground state.", "The ground state's band edges weren't searched for again with spin–orbit coupling, so its gap with that may be too wide."]}, "run_times": {"this_property": ["r²SCAN+rVV10 single point with electric field gradients (40 atoms, 30 k-points): 3.1 min on 4 vCPUs (Intel Xeon)."]}}